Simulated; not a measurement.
{"formula": "ThTiSi3", "space_group": "P6_3/mmc", "property": "optical response and colour of a metal", "method": {"name": "r²SCAN", "program": "dft", "known_error": "In our tests on 21 metals, its reflectance near 633 nm missed the measured one by 4 percentage points in the median, but by 19 to 28 in copper, TiN and AuAl₂, and in an earlier test by 38 in VN."}, "notes": ["The spectrum is that of independent particles, without local fields or spin–orbit coupling. The free electrons' damping isn't calculated, but taken as 0.1 eV. The transitions between bands are smeared by 0.1 eV, and their lifetimes, which would smooth peaks and dips, are left out.", "A reflectance is a flat surface's at normal incidence, and the colour is that of its mirror reflection in daylight. They and ε are means over polarisations. The film is free-standing and has that mean ε, and the sunlight is AM1.5G. The sphere is far smaller than the wavelength, and a value for a range is a mean over photon energy.", "The lowest plasmon is taken as the first energy at which ε₁ rises through zero with an ε₂ under 2, or under 5 if that zero is sharp. The strongest peak of energy loss can lie far higher. Over 8 eV ε₁ often grazes zero, so the plasmon can be many eV wide, and another zero could have counted. Its energy hasn't been tested against measurement."], "values": {"unscreened_plasma_energy_of_free_electrons_eV": 3.34, "least_unscreened_plasma_energy_over_polarisations_eV": 2.98, "polarisation_of_plasmon_and_onset": "along c", "lowest_plasmon_eV": 16.56, "interband_onset_eV": null, "reflectance_percent": {"450 nm": 53, "550 nm": 54, "633 nm": 54, "650 nm": 54}, "permittivity_at_633_nm": {"ε1": 6.4, "ε2": 25}, "interband_ε2": {"0.5 eV": 53, "0.75 eV": 29, "1 eV": 16, "1.25 eV": 22, "1.5 eV": 23, "2 eV": 23, "3 eV": 17, "5 eV": 14}, "colour_CIELAB": {"L*": 78, "a*": -1, "b*": 0, "C*": 1}, "sunlight_absorbed_by_an_opaque_piece_percent": 46, "daylight_through_a_10_nm_film_percent": 18, "width_of_hyperbolic_range_eV": 0.0, "absorption_of_a_small_sphere_in_water_um2_per_um3": {"400 to 700 nm": 11, "700 to 1350 nm": 4.4}, "mean_interband_ε2_from_800_to_2500_nm": 26}, "structure": {"cell": {"a": 6.105, "c": 5.758}, "sites": [["Th", "2c", "1/3", "2/3", 0.25], ["Ti", "2a", 0, 0, 0], ["Si", "6h", 0.7976, 0.5952, 0.25]], "relaxed_in": "r²SCAN", "starting_structure": "a calculated one, made by putting other elements into a structure from the Materials Project or the Crystallography Open Database and relaxing it with the learned potential PET-OMat"}, "ground_state": {"method": "r²SCAN", "program": "dft", "energy_above_hull_meV_per_atom": 0, "magnetic_order": "none"}, "notes_on_the_results": {"notes": ["The free electrons' plasma energy is 3.34 eV (3.0 across c and 4.0 along c). The plasmon is given for light polarised along c, where the crystal conducts best. That polarisation's ε₁ first rises through zero at 0.96 eV, but with an ε₂ of 12 that is too damped to count as a plasmon. The lowest zero that is sharp, or has little loss, is the plasmon at 16.56 eV.", "Up to 8 eV, the mean ε₂ of the transitions between bands has a local peak of 27 at 1.8 eV. For light polarised along c, the ε₂ of the transitions between bands is already over 1 at 0.3 eV, the lowest energy that is looked at, so no onset is given. A clear window, in which it stays under 1 just above the plasmon, is looked for only where the plasmon lies under 5 eV.", "The absorption of a small sphere of it in water has no strong, clear peak between 0.5 and 5 eV, but rises to 38 μm² per μm³ by 5 eV. The sphere's plasmon needs ε₁ near −3.5 and a small ε₂.", "From 3.19 eV to 4.20 eV, ε₁ is negative for one polarisation and positive for another, and that is the widest of several such stretches. But to count as hyperbolic it has to be larger in size than ε₂ in both, and no such range is 0.05 eV wide. Within that stretch it comes nearest at 3.59 eV, where ε is −1.9 + 15i across c and 1.7 + 14i along c."]}, "run_times": {"this_property": ["r²SCAN single point with independent-particle optics (10 atoms, 392 k-points, 127 bands, k·p interpolation between the k-points): 90 s on 4 vCPUs (Intel Xeon)."]}}